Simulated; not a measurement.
{"material": "amorphous Si₅₃La₃₁Al₁₆ oxide", "family": "silicate glasses and oxynitrides", "design": {"base": "Si", "second": "La", "second_percent": 31, "third": "Al", "third_percent": 16, "fourth": null, "fourth_percent": 0, "nitrogen": 0}, "nominal_atomic_percent": {"Al": 5.79, "La": 11.21, "O": 63.83, "Si": 19.17}, "method": "One cell of this glass, which learned potentials quenched from the melt and DFT then relaxed. One cell's values scatter about the glass's. Springs kept the hot anions from pairing. So fast a quench leaves more disorder than a real glass has, and the composition may really crystallise or unmix. VASP then calculated the cells in r²SCAN+rVV10 at one k-point, without spin. A cell counts as relaxed if no force is over 0.15 eV/Å. A learned potential proposes how the ions follow a strain or a field, and directions in which it slides are pinned. That can leave one cell's modulus a fifth too high. The moduli are Voigt's averages, an upper bound. Neighbours are counted within 1.32 times the cation's usual distance to its three nearest anions, and their means are over the cations. The mean bond length averages each kind of bond's median. The formation energy is from the elements' crystals and molecules, whose runs had their own cutoff and k-meshes, with no correction. The electrons' responses are plain r²SCAN's. The spectrum is of independent electrons on a finer mesh, with the empty bands raised by HSE06's shift. Tauc's line is fitted where α is 30,000 to 200,000 per cm, and no gap is given where it ends well below the cells' lowest transitions. The index is at 633 nm, from ε∞ in a finite field, with that spectrum's dispersion.", "check_against_measurements": {"summary": "Against measurements on dense films and bulk glasses of oxides and oxynitrides, this method's mean error, and its root-mean-square error in a change, were: density 1% low and 5% (45 cases); Young's modulus 18% low and 21% (29 cases); index 1% high and 3% (34 cases); dielectric constant κ 3% low and 37% (76 cases); Tauc gap 13% low and 23% (31 cases, and 1 with no value). Over amorphous materials of all sorts, they were 1% high and 2% for 50 bond lengths, and 1% high and 13% for 53 coordination numbers. No formation energy or thermal conductivity was compared.", "properties": {"density": {"bar": "met", "least_change_taken_as_resolved": "12%"}, "Young's modulus": {"bar": "missed, with an error in a change of 21% (23% among films), against a bar of 11% and 64% for predicting no change", "least_change_taken_as_resolved": "26%"}, "refractive index": {"bar": "missed, with an error in a change of 4.1% among films, against a bar of 3.5% and 19% for predicting no change", "least_change_taken_as_resolved": "7%"}, "dielectric constant κ": {"bar": "missed, with an error in a change of 37% (45% among films), against a bar of 15% and 90% for predicting no change", "least_change_taken_as_resolved": "57%"}, "Tauc gap": {"bar": "missed, with an error in a change of 23%, against a bar of 9% and 39% for predicting no change", "least_change_taken_as_resolved": "26%"}, "mean bond length": {"bar": "missed, with an error in a change of 2.7% among films, against a bar of 2% and 22% for predicting no change", "least_change_taken_as_resolved": "4%"}, "mean coordination number": {"bar": "missed, with an error in a change of 13% (15% among films), against a bar of 10% and 69% for predicting no change", "least_change_taken_as_resolved": "17%"}}}, "known_limit": "In the comparison with measurements, five of nine films with much La or Zr had a calculated κ of 1.6 to 1.8 times the measured one, though two of LaLuO₃ had a third too little. So a rise in κ that comes from adding either may not be real.", "doubts": [], "atoms_in_the_cell": {"Al": 5, "La": 11, "O": 62, "Si": 19}, "density_g_per_cm3": 4.019, "youngs_modulus_gpa": 84.837, "mean_coordination": 5.086, "mean_bond_length_angstrom": 2.034, "formation_energy_ev_per_atom": -3.289, "static_dielectric_constant": 11.677, "refractive_index": 1.732, "tauc_gap_ev": 6.34, "bulk_modulus_gpa": 70.973, "shear_modulus_gpa": 32.61, "electronic_dielectric_constant": 2.952, "hse06_gap_between_levels_at_gamma_ev": 5.678, "failures": [], "structure_from_the_learned_potential": {"cubic_cell_side_angstrom": 11.01, "positions_angstrom": {"Al": [[0.333, 1.067, 9.08], [2.692, 8.455, 6.466], [9.676, 5.814, 3.591], [5.597, 8.401, 5.345], [10.062, 2.473, 1.096]], "La": [[6.581, 2.882, 1.292], [3.41, 2.501, 9.226], [4.47, 10.741, 1.316], [7.904, 0.077, 3.858], [2.871, 6.986, 3.089], [9.233, 10.179, 7.53], [8.351, 6.63, 10.89], [4.305, 7.605, 9.389], [1.696, 3.377, 3.771], [4.505, 0.501, 5.844], [0.585, 10.549, 3.464]], "O": [[3.847, 6.718, 0.817], [7.349, 3.421, 7.841], [5.299, 1.358, 10.682], [7.992, 5.97, 3.91], [10.747, 4.946, 7.19], [2.603, 9.223, 8.027], [10.357, 4.194, 3.986], [6.722, 5.993, 8.626], [8.018, 8.357, 8.532], [9.606, 10.413, 2.29], [7.221, 0.384, 9.268], [2.348, 4.545, 7.521], [0.187, 1.366, 10.949], [8.536, 6.403, 6.828], [4.62, 4.689, 6.148], [2.016, 8.766, 10.452], [5.463, 6.964, 4.311], [4.953, 8.598, 2.107], [0.401, 0.605, 7.197], [9.962, 6.047, 1.868], [9.556, 1.161, 8.929], [6.062, 7.476, 10.792], [9.811, 6.292, 9.214], [4.976, 9.882, 10.049], [6.076, 7.755, 6.894], [9.969, 9.445, 5.264], [5.877, 4.383, 3.79], [8.519, 1.92, 0.25], [10.472, 8.593, 0.435], [1.425, 8.57, 5.259], [2.719, 2.395, 0.565], [8.347, 3.252, 5.299], [2.873, 1.65, 7.036], [7.28, 4.3, 10.468], [6.131, 0.942, 2.45], [4.961, 0.717, 8.101], [8.757, 2.754, 2.569], [7.879, 0.956, 6.474], [2.473, 5.444, 4.938], [6.217, 6.118, 1.959], [0.101, 9.999, 9.044], [10.79, 7.611, 7.043], [1.479, 5.178, 2.313], [3.982, 9.115, 5.514], [0.862, 2.831, 8.7], [0.935, 6.485, 0.191], [3.289, 6.883, 7.041], [1.471, 8.409, 2.056], [8.864, 10.383, 10.785], [0.865, 2.948, 6.065], [5.023, 4.101, 9.106], [3.917, 2.725, 4.357], [10.707, 4.016, 0.555], [8.065, 8.437, 1.399], [1.896, 0.821, 4.87], [10.006, 1.407, 4.386], [2.107, 0.077, 1.622], [2.097, 0.383, 9.522], [0.504, 1.982, 2.204], [6.426, 9.877, 4.97], [10.638, 6.96, 4.415], [5.983, 2.524, 5.774]], "Si": [[0.289, 5.355, 1.2], [1.452, 1.402, 6.32], [8.548, 0.787, 10.114], [9.966, 6.297, 7.65], [7.502, 2.513, 6.486], [9.216, 9.457, 1.041], [5.321, 7.301, 1.202], [5.622, 0.258, 9.48], [9.405, 2.876, 4.109], [6.597, 4.373, 8.992], [6.459, 5.93, 3.576], [1.677, 9.849, 9.22], [0.978, 8.075, 0.545], [5.062, 3.631, 4.997], [0.857, 3.844, 7.456], [3.174, 5.407, 6.387], [1.499, 1.438, 0.949], [10.864, 8.106, 5.477], [7.36, 7.177, 7.671]]}}, "structure_relaxed_by_dft": {"cubic_cell_side_angstrom": 10.963, "positions_angstrom": {"Al": [[0.321, 1.066, 9.027], [2.665, 8.455, 6.415], [9.671, 5.765, 3.556], [5.561, 8.341, 5.369], [9.997, 2.445, 1.104]], "La": [[6.542, 2.876, 1.352], [3.362, 2.547, 9.211], [4.435, 10.678, 1.331], [7.888, 0.004, 3.861], [2.856, 6.983, 3.094], [9.182, 10.135, 7.493], [8.305, 6.596, 10.847], [4.288, 7.586, 9.307], [1.736, 3.345, 3.702], [4.516, 0.52, 5.841], [0.57, 10.502, 3.452]], "O": [[3.816, 6.628, 0.808], [7.356, 3.386, 7.866], [5.26, 1.372, 10.678], [7.995, 5.954, 3.888], [10.678, 4.934, 7.105], [2.603, 9.227, 7.969], [10.35, 4.152, 3.945], [6.766, 5.951, 8.64], [7.961, 8.352, 8.484], [9.578, 10.405, 2.233], [7.168, 0.409, 9.224], [2.329, 4.527, 7.477], [0.169, 1.346, 10.892], [8.477, 6.416, 6.761], [4.629, 4.704, 6.136], [2.023, 8.724, 10.388], [5.463, 6.927, 4.317], [4.887, 8.523, 2.11], [0.413, 0.585, 7.144], [9.931, 6.011, 1.835], [9.503, 1.175, 8.87], [6.02, 7.448, 10.735], [9.749, 6.262, 9.156], [4.937, 9.85, 9.998], [5.955, 7.678, 6.945], [9.869, 9.384, 5.195], [5.893, 4.36, 3.779], [8.468, 1.898, 0.27], [10.417, 8.542, 0.396], [1.401, 8.575, 5.208], [2.673, 2.425, 0.608], [8.378, 3.257, 5.338], [2.866, 1.669, 7.007], [7.225, 4.264, 10.486], [6.092, 0.899, 2.518], [4.916, 0.778, 8.088], [8.705, 2.742, 2.586], [7.849, 0.936, 6.453], [2.478, 5.397, 4.888], [6.206, 6.085, 1.946], [0.106, 9.988, 9.019], [10.739, 7.603, 7.007], [1.497, 5.165, 2.279], [3.956, 9.084, 5.438], [0.822, 2.826, 8.641], [0.937, 6.444, 0.14], [3.231, 6.876, 6.984], [1.448, 8.374, 2.035], [8.808, 10.325, 10.698], [0.859, 2.93, 5.997], [4.995, 4.115, 9.053], [3.932, 2.72, 4.35], [10.679, 3.968, 0.542], [8.025, 8.412, 1.423], [1.933, 0.806, 4.825], [9.963, 1.365, 4.381], [2.092, 0.059, 1.608], [2.103, 0.409, 9.506], [0.475, 1.938, 2.205], [6.453, 9.789, 5.063], [10.634, 6.899, 4.39], [5.996, 2.534, 5.775]], "Si": [[0.305, 5.317, 1.163], [1.463, 1.392, 6.27], [8.501, 0.793, 10.06], [9.908, 6.281, 7.59], [7.505, 2.501, 6.496], [9.175, 9.42, 1.009], [5.277, 7.239, 1.185], [5.575, 0.289, 9.456], [9.384, 2.849, 4.113], [6.579, 4.339, 8.992], [6.462, 5.91, 3.562], [1.686, 9.832, 9.179], [0.974, 8.03, 0.517], [5.072, 3.631, 4.996], [0.832, 3.83, 7.387], [3.161, 5.387, 6.348], [1.475, 1.42, 0.941], [10.802, 8.072, 5.431], [7.31, 7.147, 7.655]]}}, "run_times": ["melt and quench on the learned potential PET-MAD-S 1.6 (with VASP's single points, to correct its pressure), 6 runs (97 to 102 atoms): 3,463 to 6,488 s each on 4 vCPUs (AMD EPYC, Intel Xeon).", "r²SCAN+rVV10 relaxation in VASP, 6 runs (97 to 102 atoms): 310 to 800 s each on 16 vCPUs (AMD EPYC, Intel Xeon).", "r²SCAN response to a field in VASP, 4 runs (97 to 102 atoms): 1,898 to 2,755 s each on 16 vCPUs (AMD EPYC).", "r²SCAN+rVV10 force constants in VASP, 4 runs (97 to 102 atoms): 748 to 3,072 s each on 16 vCPUs (AMD EPYC).", "r²SCAN+rVV10 elastic constants in VASP, 6 runs (97 to 102 atoms): 882 to 1,402 s each on 16 vCPUs (AMD EPYC, Intel Xeon).", "HSE06 levels in VASP, 4 runs (97 to 102 atoms): 258 to 452 s each on 16 vCPUs (AMD EPYC).", "r²SCAN optical spectrum in VASP, 4 runs (97 to 102 atoms): 497 to 1,113 s each on 16 vCPUs (AMD EPYC, Intel Xeon).", "a step, with no result: 6,553 s on 16 vCPUs (AMD EPYC)."]}